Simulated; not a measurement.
{"formula": "Y2ScIr4Ga3", "space_group": "P-4m2", "property": "electric field gradients and quadrupole couplings", "method": {"name": "r²SCAN", "program": "dft", "known_error": "These runs use's own PAW data, which differ from the ground state's."}, "notes": ["The gradients are for atoms at rest. Vzz is the tensor's principal value of largest size. A coupling is the size of eQVzz/h, for the isotope's tabulated quadrupole moment Q (Stone, IAEA, INDC(NDS)-0833, 2021). A site's number counts its element's sites in the structure's order.", "Spin–orbit coupling is left out, which can move the gradients at and beside Ir. In our tests it moved some heavy elements' by next to nothing, and Bi's in Bi₂Se₃ by over half."], "caution": "Some of these results are doubtful; see the notes after them.", "structure": {"cell": {"a": 4.137, "c": 10.84}, "sites": [["Y", "2g", 0, 0.5, 0.2756], ["Sc", "1a", 0, 0, 0], ["Ir", "1c", 0.5, 0.5, 0.5], ["Ir", "1d", 0, 0, 0.5], ["Ir", "2g", 0, 0.5, 0.8512], ["Ga", "1b", 0.5, 0.5, 0], ["Ga", "2g", 0, 0.5, 0.6238]], "relaxed_in": "r²SCAN", "starting_structure": "a calculated one from the Alexandria database"}, "values": {"sites": {"Y": {"Vzz_1e21_V_per_m2": 1.17, "asymmetry": 0.39}, "Sc": {"Vzz_1e21_V_per_m2": 1.13, "asymmetry": 0.0, "isotope": "45Sc", "quadrupole_coupling_size_MHz": 6.01, "highest_NQR_line_MHz": 1.29}, "Ir1": {"Vzz_1e21_V_per_m2": 29.6, "asymmetry": 0.0, "Vzz_axis": "along c", "isotope": "191Ir", "quadrupole_coupling_size_MHz": 584, "highest_NQR_line_MHz": 292}, "Ir2": {"Vzz_1e21_V_per_m2": 26.9, "asymmetry": 0.0, "Vzz_axis": "along c", "isotope": "191Ir", "quadrupole_coupling_size_MHz": 531, "highest_NQR_line_MHz": 266}, "Ir3": {"Vzz_1e21_V_per_m2": -28.7, "asymmetry": 0.74, "Vzz_axis": "along c (towards a neighbouring Ga)", "isotope": "191Ir", "quadrupole_coupling_size_MHz": 566, "highest_NQR_line_MHz": 308}, "Ga1": {"Vzz_1e21_V_per_m2": 1.6, "asymmetry": 0.0, "isotope": "69Ga", "quadrupole_coupling_size_MHz": 6.63, "highest_NQR_line_MHz": 3.32}, "Ga2": {"Vzz_1e21_V_per_m2": -3.12, "asymmetry": 0.03, "isotope": "69Ga", "quadrupole_coupling_size_MHz": 12.9, "highest_NQR_line_MHz": 6.46}}}, "ground_state": {"method": "r²SCAN", "program": "dft", "energy_above_hull_meV_per_atom": 70, "magnetic_order": "none"}, "notes_on_the_results": {"notes": ["By Löwdin's projections in the DFT code, Ir1's d orbitals hold 8.11 electrons, and dxy + dx²−y² − (dxz + dyz)/2 − dz² is −0.10, with z along the axis of Vzz; Ir2's d orbitals hold 8.10 electrons, and dxy + dx²−y² − (dxz + dyz)/2 − dz² is −0.11, with z along the axis of Vzz; Ir3's d orbitals hold 8.22 electrons, and dxy + dx²−y² − (dxz + dyz)/2 − dz² is +0.11, with z along the axis of Vzz. These counts move charge from anions to cations, so they compare only between sites with like neighbours, and to about 0.03 electron. A positive imbalance makes Vzz more positive, but uneven p orbitals, which aren't counted, often outweigh it.", "The gradient at Ir1, Ir2 and Ir3 is less sure than the known error says.", "At Y, Sc, Ga1 and Ga2, a coarser mesh of k-points may change the gradient by up to a quarter, or by 0.04 × 10²¹ V/m² where it is small."]}, "run_times": {"this_property": ["r²SCAN single point with electric field gradients (10 atoms, 2,250 k-points): 4.1 min on 4 vCPUs (Intel Xeon).", "r²SCAN single point with electric field gradients on a coarser k-mesh as a check (10 atoms, 968 k-points): 45 s on 4 vCPUs (Intel Xeon).", "r²SCAN single point (10 atoms, 486 k-points): 43 s on 4 vCPUs (AMD EPYC).", "Together these used 22 vCPU-minutes."]}}